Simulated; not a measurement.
{"formula": "CaYSc2Se4", "space_group": "P2/m", "property": "plasma frequency and Fermi velocity", "method": {"name": "r²SCAN", "program": "The DFT code and BoltzTraP2 26.3.1", "known_error": "In our tests on 28 metals, its plasma frequencies missed the measured ones by 13% in the median and were mostly too high, most of all in the magnets Fe and FeSn, at 1.7 and 2.6 times the measured."}, "notes": ["BoltzTraP2 interpolated the bands from 6360 irreducible k-points. The sums over the Fermi surface are at 300 K, without spin–orbit coupling. The plasma frequency is Drude's, unscreened. All electrons are taken to have one mean free path λ, which isn't calculated. Correlations that make electrons heavier are left out."], "values": {"plasma_frequency_eV": 4.26, "rms_fermi_velocity_1e5_m_per_s": 5.45, "resistivity_times_mean_free_path_1e-16_ohm_m2": 15.9, "lowest_plasma_frequency_eV": 4.07, "highest_plasma_frequency_eV": 4.48, "resistivity_times_mean_free_path_along_best_axis_1e-16_ohm_m2": 14.6, "resistivity_times_mean_free_path_along_worst_axis_1e-16_ohm_m2": 17.2}, "structure": {"cell": {"a": 6.913, "b": 3.976, "c": 6.912, "beta": 109.34}, "sites": [["Ca", "1a", 0, 0, 0], ["Y", "1f", 0, 0.5, 0.5], ["Sc", "1e", 0.5, 0.5, 0], ["Sc", "1g", 0.5, 0, 0.5], ["Se", "2m", 0.265, 0, 0.7545], ["Se", "2n", 0.2656, 0.5, 0.2562]], "relaxed_in": "r²SCAN", "starting_structure": "a calculated one from the Alexandria database"}, "ground_state": {"method": "r²SCAN", "program": "dft", "energy_above_hull_meV_per_atom": 42, "magnetic_order": "none"}, "notes_on_the_results": {"notes": ["The plasma frequency is 4.48 eV along b, 4.23 at 17° from c and 4.07 at 17° from the normal to the bc plane, with a root mean square of 4.26. On their own k-mesh, these sums have 0.52 states per eV and atom at the Fermi level.", "The resistivity times λ is 14.6 × 10⁻¹⁶ Ω m² along b, 16.0 at 17° from c and 17.2 at 17° from the normal to the bc plane, with a harmonic mean of 15.9."]}, "run_times": {"this_property": ["r²SCAN single point with band energies, 11 runs (8 atoms, 250 k-points): from 6 s (bands at 113 k-points) to 45 s (bands at 2,120 k-points) on 16 vCPUs (AMD EPYC), summing to 4.2 min.", "BoltzTraP2, band interpolation and Boltzmann transport, 4 runs (8 atoms, 5 bands): from 5 s (113 irreducible k-points) to 34 s (2,358 irreducible k-points) on 4 vCPUs (AMD EPYC), summing to 51 s.", "BoltzTraP2, band interpolation and Boltzmann transport (8 atoms, 5 bands, 6,360 irreducible k-points): 1.9 min on 32 vCPUs (AMD EPYC).", "Together these used 2.2 vCPU-hours."]}}